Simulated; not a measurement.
{"material": "amorphous Hf₀.₉Ti₀.₁O₂ on monolayer WSe₂", "family": "amorphous insulators on monolayer channels", "design": {"channel": "WSe2", "host": "Hf", "guest": "Ti", "share": 0.1, "nitrogen": 0}, "what": "one periodic stack of amorphous Hf₀.₉Ti₀.₁O₂ and monolayer WSe₂, with two interfaces", "formula": "Hf36Ti4W12H8O84Se24", "method": "A stack is periodic, with one perfect trigonal prismatic sheet of 12 formula units between the two faces of a film of the insulator. The film was melted and quenched alone by the learned potential PET-MAD, with every mass set to 25 u, and four hydrogens on each face, which extra anions balance (two H₂O in an oxide). Restraints kept it within 21 Å, the anions apart, and each hydrogen on an anion near its face. That potential, with D3's dispersion, laid the sheet on the film and set the stack's height. Then r²SCAN+rVV10 relaxed its atoms for up to about eight steps at Γ, and r²SCAN at one other k-point lined up the sheet and the film's middle by the potentials at their atoms. The insulator's edges are medians over 6 cells of the glass alone, which PET-MAD quenched and r²SCAN relaxed. They are from PBE0 with 1/ε∞ of exact exchange, in one snapshot of PET-MAD's zero-point and 300 K vibrations. The sheet is cut from the 2H crystal, as r²SCAN+rVV10 relaxes that. Its edges are the free sheet's in HSE06, each moved as spin–orbit coupling moves r²SCAN's. The code is our DFT code, but for the crystal, the spin–orbit shifts and the glass's ε∞, which are VASP's.", "check_against_measurements": {"summary": "This method failed its check, against 20 barriers for holes by photoemission on MoS₂ and WS₂ of one or more layers. A change of insulator was 1.31 eV off (root mean square), where 0.5 was allowed and predicting no change gives 1.28. The values were 1.0 eV off, and the worst, one each of TiO₂ and ZnO, 2.5 eV. Three changes of channel on silica were 0.95 eV off, against 0.57. Six conduction edges by internal photoemission were from 0.4 eV too low to 1.4 eV too high. These figures are from before hydrogen was tethered to the anions in the melt. The channel's gap, which the barrier for electrons subtracts, is unchecked, as are the density, the permittivity and the bonds.", "properties": {}}, "caveats": ["The barriers rest on the dipoles of the film's faces, which the potential and the assumed amount of hydrogen set, and the standard errors leave that out. The potential feels no long-range field, and nothing keeps a film unpolarised. So a stack's barriers are for the film's middle, between faces whose own can differ by 2 eV. An insulator that is grown on a sheet may meet it quite differently, and its screening of the sheet's gap isn't included.", "A stack has a gap if r²SCAN gives it over 0.3 eV at its one k-point. The others are averaged in, and the mean is unsound if they are the majority.", "By our own rule, a cell is partly crystallised if its cations' strongest Bragg peak is over half a perfect crystal's. Glassy ones have 0.15 to 0.4 of it, and some lie between.", "The hybrid's gaps of these glasses can miss those of real films by about 2 eV either way. Silica's is 9.9 eV against a measured 8.9 (Afanas'ev and Stesmans, 2000).", "The quick quench leaves defects in some films, such as molecules of water, or silicon with under four anions."], "this_stack": {"electron_barrier_ev": 1.098, "hole_barrier_ev": 2.961, "r2scan_gap_at_one_k_point_ev": 1.519}, "mean_of_all_stacks": {"electron_barrier_ev": 1.17, "hole_barrier_ev": 2.893, "percent_with_a_gap": 100.0}, "partly_crystallised": false, "strongest_bragg_peak_of_the_cations": 0.216, "closest_pair_across_without_hydrogen": {"atoms": "Se–O", "angstrom": 2.81}, "hydrogens_on_no_anion": 0, "oxygens_with_two_or_more_hydrogens": 0, "quench_ps": 14.1, "structure_from_learned_potential": {"lattice_angstrom": [[11.424, 0.0, 0.0], [-5.712, 9.894, 0.0], [0.0, 0.0, 25.191]], "sites_fractional": [["W", 0.1522, 0.6623, 0.072], ["Se", 0.8205, 0.3316, 0.0071], ["Se", 0.8195, 0.3296, 0.1391], ["W", 0.3198, 0.9968, 0.0718], ["Se", 0.9843, 0.6646, 0.0082], ["Se", 0.9878, 0.6645, 0.1392], ["W", 0.1526, 0.1637, 0.0724], ["Se", 0.8196, 0.8299, 0.007], ["Se", 0.8188, 0.8303, 0.1393], ["W", 0.3202, 0.4961, 0.0724], ["Se", 0.986, 0.1634, 0.0066], ["Se", 0.9866, 0.1634, 0.1389], ["W", 0.4865, 0.8284, 0.0714], ["Se", 0.1527, 0.4955, 0.0066], ["Se", 0.1535, 0.4971, 0.1385], ["W", 0.4863, 0.3299, 0.0725], ["Se", 0.1519, 0.9961, 0.0065], ["Se", 0.1545, 0.9982, 0.138], ["W", 0.6526, 0.6632, 0.0729], ["Se", 0.3199, 0.3295, 0.0063], ["Se", 0.3196, 0.3296, 0.1387], ["W", 0.82, 0.9969, 0.0728], ["Se", 0.4869, 0.6618, 0.006], ["Se", 0.4855, 0.6634, 0.1386], ["W", 0.6533, 0.164, 0.0725], ["Se", 0.3187, 0.8289, 0.0056], ["Se", 0.3199, 0.8284, 0.1363], ["W", 0.8195, 0.4972, 0.0736], ["Se", 0.4873, 0.1639, 0.0062], ["Se", 0.4857, 0.1624, 0.138], ["W", 0.9856, 0.8311, 0.0735], ["Se", 0.6539, 0.497, 0.007], ["Se", 0.652, 0.4964, 0.1392], ["W", 0.9864, 0.3296, 0.0729], ["Se", 0.6542, 0.9974, 0.0066], ["Se", 0.6513, 0.9958, 0.1381], ["Hf", 0.2814, 0.3002, 0.4531], ["O", 0.6862, 0.8808, 0.7113], ["O", 0.2401, 0.3915, 0.6187], ["O", 0.6406, 0.0196, 0.5376], ["Hf", 0.551, 0.9518, 0.7019], ["O", 0.4236, 0.9963, 0.6537], ["Hf", 0.6721, 0.2044, 0.8173], ["O", 0.5842, 0.4036, 0.3205], ["O", 0.1576, 0.4816, 0.3082], ["Hf", 0.9662, 0.9458, 0.602], ["O", 0.7567, 0.8283, 0.438], ["Hf", 0.2487, 0.2429, 0.5796], ["O", 0.2879, 0.3514, 0.3608], ["O", 0.8831, 0.8632, 0.53], ["O", 0.6608, 0.302, 0.4813], ["Ti", 0.6524, 0.7853, 0.6365], ["O", 0.2592, 0.0215, 0.7117], ["O", 0.6183, 0.457, 0.588], ["O", 0.1575, 0.042, 0.5645], ["O", 0.4599, 0.3095, 0.4157], ["Hf", 0.2542, 0.6754, 0.3264], ["Hf", 0.0997, 0.3257, 0.3562], ["O", 0.0409, 0.6013, 0.9042], ["O", 0.4873, 0.1696, 0.8076], ["O", 0.084, 0.8202, 0.4991], ["O", 0.149, 0.2677, 0.5145], ["O", 0.844, 0.5154, 0.3948], ["O", 0.699, 0.5885, 0.4981], ["O", 0.2217, 0.5155, 0.6976], ["Hf", 0.5982, 0.1124, 0.4776], ["Hf", 0.8384, 0.3995, 0.6505], ["Hf", 0.5296, 0.4303, 0.6721], ["O", 0.5095, 0.579, 0.6303], ["O", 0.1859, 0.8837, 0.841], ["O", 0.9563, 0.3818, 0.7086], ["O", 0.8756, 0.9731, 0.8255], ["O", 0.6469, 0.9245, 0.3511], ["O", 0.1597, 0.4283, 0.4318], ["O", 0.432, 0.5133, 0.4475], ["O", 0.8016, 0.7622, 0.6357], ["O", 0.3833, 0.6922, 0.3845], ["O", 0.9383, 0.7161, 0.7811], ["O", 0.396, 0.24, 0.6267], ["Hf", 0.3272, 0.0057, 0.7853], ["O", 0.4324, 0.922, 0.7636], ["Ti", 0.2288, 0.8911, 0.653], ["O", 0.3729, 0.593, 0.5424], ["O", 0.1335, 0.0553, 0.2849], ["Hf", 0.0819, 0.3229, 0.6721], ["O", 0.1682, 0.6252, 0.4885], ["Hf", 0.338, 0.6228, 0.4641], ["O", 0.9184, 0.5833, 0.4909], ["O", 0.9019, 0.5366, 0.5897], ["O", 0.6436, 0.334, 0.6751], ["Hf", 0.396, 0.1169, 0.395], ["O", 0.6248, 0.175, 0.3894], ["O", 0.9262, 0.3156, 0.3916], ["O", 0.0962, 0.141, 0.6454], ["O", 0.6756, 0.1289, 0.8839], ["Hf", 0.4867, 0.4611, 0.3677], ["Hf", 0.9729, 0.6834, 0.3412], ["O", 0.8963, 0.09, 0.5331], ["O", 0.7214, 0.2803, 0.5825], ["O", 0.2682, 0.1196, 0.4637], ["O", 0.6778, 0.5817, 0.7125], ["O", 0.3964, 0.3537, 0.5265], ["Hf", 0.0833, 0.6645, 0.5507], ["Hf", 0.9378, 0.5846, 0.8383], ["O", 0.868, 0.5277, 0.2933], ["Hf", 0.529, 0.1735, 0.6171], ["O", 0.1592, 0.5946, 0.6049], ["Hf", 0.8718, 0.7176, 0.7035], ["O", 0.1597, 0.7899, 0.3043], ["Hf", 0.3269, 0.5993, 0.6219], ["O", 0.087, 0.5846, 0.8002], ["O", 0.4599, 0.1035, 0.5439], ["O", 0.0784, 0.1655, 0.4155], ["O", 0.6748, 0.1147, 0.6555], ["O", 0.944, 0.1308, 0.3324], ["O", 0.9484, 0.3025, 0.6169], ["O", 0.1747, 0.0737, 0.7969], ["O", 0.104, 0.6366, 0.3825], ["O", 0.2014, 0.0043, 0.3715], ["O", 0.396, 0.786, 0.2729], ["Hf", 0.9991, 0.8999, 0.8152], ["O", 0.9309, 0.3558, 0.4995], ["Hf", 0.2653, 0.9846, 0.5138], ["O", 0.5288, 0.7979, 0.466], ["Hf", 0.8455, 0.0242, 0.7552], ["Hf", 0.0291, 0.0009, 0.353], ["Ti", 0.2486, 0.9874, 0.2911], ["O", 0.2326, 0.8492, 0.5799], ["O", 0.7168, 0.1009, 0.7637], ["O", 0.6024, 0.6571, 0.3568], ["Hf", 0.9946, 0.4948, 0.4388], ["O", 0.3534, 0.3251, 0.717], ["Hf", 0.7246, 0.906, 0.5046], ["O", 0.0459, 0.8542, 0.6474], ["Hf", 0.9784, 0.2244, 0.4738], ["Hf", 0.735, 0.3807, 0.3378], ["O", 0.7657, 0.0818, 0.4463], ["Hf", 0.7894, 0.133, 0.5902], ["Hf", 0.5355, 0.5494, 0.543], ["O", 0.9149, 0.7466, 0.8765], ["O", 0.758, 0.2304, 0.2978], ["O", 0.8031, 0.9761, 0.6216], ["O", 0.415, 0.0951, 0.318], ["Hf", 0.7465, 0.4465, 0.5332], ["O", 0.4058, 0.9931, 0.4508], ["Hf", 0.888, 0.7483, 0.4703], ["O", 0.3073, 0.9672, 0.2258], ["O", 0.9306, 0.5816, 0.6915], ["O", 0.9473, 0.9177, 0.7356], ["O", 0.7897, 0.4006, 0.8256], ["Hf", 0.0971, 0.5805, 0.7246], ["O", 0.6302, 0.7651, 0.5625], ["O", 0.2132, 0.7669, 0.6967], ["O", 0.9592, 0.8118, 0.3974], ["Ti", 0.5946, 0.7833, 0.3949], ["O", 0.9172, 0.8218, 0.305], ["O", 0.4803, 0.7867, 0.6507], ["O", 0.0294, 0.1911, 0.7359], ["Hf", 0.1895, 0.1499, 0.7223], ["Hf", 0.7649, 0.1189, 0.3644], ["H", 0.4912, 0.8306, 0.2808], ["H", 0.8199, 0.2565, 0.2684], ["H", 0.9248, 0.8381, 0.2673], ["H", 0.3589, 0.9218, 0.2322], ["H", 0.1018, 0.5663, 0.9038], ["H", 0.1832, 0.8132, 0.8631], ["H", 0.6793, 0.0789, 0.9138], ["H", 0.9231, 0.7602, 0.9144]]}, "structure_after_r2scan": {"lattice_angstrom": [[11.424, 0.0, 0.0], [-5.712, 9.894, 0.0], [0.0, 0.0, 25.191]], "sites_fractional": [["W", 0.0321, 0.6249, 0.0735], ["Se", 0.6991, 0.2925, 0.0076], ["Se", 0.6983, 0.2923, 0.1404], ["W", 0.1999, 0.9591, 0.0741], ["Se", 0.8653, 0.6249, 0.0077], ["Se", 0.8655, 0.6251, 0.1401], ["W", 0.0321, 0.1256, 0.0741], ["Se", 0.6992, 0.7925, 0.0075], ["Se", 0.6989, 0.7919, 0.1404], ["W", 0.1988, 0.4584, 0.0741], ["Se", 0.8656, 0.1253, 0.0077], ["Se", 0.8656, 0.1252, 0.1406], ["W", 0.3647, 0.7916, 0.0742], ["Se", 0.0315, 0.4571, 0.0081], ["Se", 0.0321, 0.4588, 0.1405], ["W", 0.3655, 0.2932, 0.0729], ["Se", 0.0328, 0.9591, 0.0079], ["Se", 0.0326, 0.9584, 0.1404], ["W", 0.5324, 0.626, 0.0738], ["Se", 0.1976, 0.2922, 0.0074], ["Se", 0.1995, 0.2922, 0.1402], ["W", 0.6995, 0.9587, 0.074], ["Se", 0.3649, 0.6254, 0.0077], ["Se", 0.3655, 0.6253, 0.1404], ["W", 0.5318, 0.1265, 0.0739], ["Se", 0.1994, 0.7928, 0.0078], ["Se", 0.197, 0.79, 0.14], ["W", 0.6983, 0.4587, 0.0738], ["Se", 0.3655, 0.1255, 0.0071], ["Se", 0.3658, 0.1288, 0.1394], ["W", 0.8653, 0.7919, 0.0739], ["Se", 0.5329, 0.46, 0.0071], ["Se", 0.5315, 0.4588, 0.14], ["W", 0.865, 0.2914, 0.0742], ["Se", 0.5321, 0.9587, 0.008], ["Se", 0.5323, 0.9595, 0.1398], ["Hf", 0.3157, 0.3091, 0.4531], ["O", 0.719, 0.8918, 0.7108], ["O", 0.2737, 0.4032, 0.6183], ["O", 0.6764, 0.0321, 0.5366], ["Hf", 0.5849, 0.9645, 0.7018], ["O", 0.4574, 0.008, 0.6538], ["Hf", 0.703, 0.2165, 0.8159], ["O", 0.6173, 0.4126, 0.32], ["O", 0.1914, 0.4912, 0.3087], ["Hf", 0.0001, 0.9586, 0.6012], ["O", 0.7918, 0.8398, 0.4376], ["Hf", 0.283, 0.2545, 0.5795], ["O", 0.3206, 0.3593, 0.3603], ["O", 0.9164, 0.8731, 0.5298], ["O", 0.6948, 0.3124, 0.4816], ["Ti", 0.6865, 0.7989, 0.6368], ["O", 0.2925, 0.0327, 0.711], ["O", 0.6517, 0.4682, 0.5884], ["O", 0.1934, 0.053, 0.5644], ["O", 0.4942, 0.319, 0.4152], ["Hf", 0.2878, 0.6845, 0.3263], ["Hf", 0.1334, 0.3348, 0.3558], ["O", 0.0705, 0.6281, 0.9048], ["O", 0.5195, 0.1833, 0.8052], ["O", 0.1167, 0.8305, 0.4997], ["O", 0.1832, 0.2764, 0.5144], ["O", 0.8756, 0.5229, 0.3947], ["O", 0.7321, 0.5998, 0.4983], ["O", 0.2558, 0.5294, 0.6975], ["Hf", 0.6331, 0.1234, 0.4764], ["Hf", 0.872, 0.4105, 0.6506], ["Hf", 0.5634, 0.4417, 0.6717], ["O", 0.5421, 0.5899, 0.6304], ["O", 0.2159, 0.8944, 0.84], ["O", 0.9907, 0.3944, 0.7088], ["O", 0.9112, 0.9901, 0.8241], ["O", 0.6793, 0.9339, 0.3514], ["O", 0.1927, 0.4359, 0.4319], ["O", 0.4637, 0.5217, 0.4467], ["O", 0.8357, 0.7757, 0.6352], ["O", 0.4157, 0.7035, 0.3852], ["O", 0.9711, 0.7291, 0.7797], ["O", 0.4304, 0.2515, 0.6263], ["Hf", 0.3589, 0.0175, 0.785], ["O", 0.4639, 0.9342, 0.7628], ["Ti", 0.2622, 0.9026, 0.652], ["O", 0.4063, 0.6036, 0.5423], ["O", 0.1693, 0.065, 0.2847], ["Hf", 0.117, 0.3365, 0.672], ["O", 0.2006, 0.6337, 0.4884], ["Hf", 0.3704, 0.6311, 0.4638], ["O", 0.9511, 0.5927, 0.4905], ["O", 0.9348, 0.5465, 0.5893], ["O", 0.6769, 0.3448, 0.675], ["Hf", 0.4304, 0.1258, 0.3942], ["O", 0.6597, 0.1851, 0.3899], ["O", 0.9601, 0.3239, 0.3921], ["O", 0.1283, 0.1519, 0.6441], ["O", 0.7019, 0.1348, 0.8814], ["Hf", 0.5187, 0.4688, 0.3669], ["Hf", 0.0072, 0.6919, 0.3411], ["O", 0.9316, 0.1001, 0.5335], ["O", 0.7552, 0.2922, 0.5824], ["O", 0.303, 0.1291, 0.4634], ["O", 0.7126, 0.5936, 0.7114], ["O", 0.4311, 0.3652, 0.5267], ["Hf", 0.116, 0.6739, 0.5503], ["Hf", 0.9667, 0.5981, 0.8383], ["O", 0.9027, 0.5365, 0.2933], ["Hf", 0.5629, 0.1843, 0.6167], ["O", 0.1922, 0.6047, 0.6045], ["Hf", 0.9061, 0.7299, 0.7027], ["O", 0.1945, 0.799, 0.3054], ["Hf", 0.3608, 0.6113, 0.6219], ["O", 0.1151, 0.596, 0.8004], ["O", 0.4937, 0.1135, 0.5438], ["O", 0.1131, 0.1751, 0.4155], ["O", 0.7083, 0.1254, 0.6542], ["O", 0.9776, 0.1392, 0.3328], ["O", 0.982, 0.3142, 0.6174], ["O", 0.2081, 0.0869, 0.7956], ["O", 0.1367, 0.6437, 0.3829], ["O", 0.2364, 0.0138, 0.3711], ["O", 0.4291, 0.787, 0.2726], ["Hf", 0.0315, 0.9131, 0.8144], ["O", 0.9645, 0.3639, 0.5], ["Hf", 0.3, 0.9944, 0.5133], ["O", 0.5633, 0.8059, 0.4663], ["Hf", 0.8793, 0.0379, 0.7542], ["Hf", 0.0646, 0.0102, 0.3525], ["Ti", 0.2842, 0.9957, 0.29], ["O", 0.268, 0.8587, 0.5794], ["O", 0.7482, 0.1127, 0.7619], ["O", 0.6354, 0.6656, 0.3575], ["Hf", 0.0263, 0.5028, 0.4386], ["O", 0.385, 0.3372, 0.7161], ["Hf", 0.7581, 0.9154, 0.5044], ["O", 0.0791, 0.8643, 0.6461], ["Hf", 0.0133, 0.2338, 0.4734], ["Hf", 0.7683, 0.3898, 0.3372], ["O", 0.8015, 0.0918, 0.4459], ["Hf", 0.8248, 0.1463, 0.5889], ["Hf", 0.5694, 0.5609, 0.5435], ["O", 0.9422, 0.7612, 0.8741], ["O", 0.7923, 0.2392, 0.2979], ["O", 0.8356, 0.9882, 0.6211], ["O", 0.451, 0.102, 0.3178], ["Hf", 0.7799, 0.4577, 0.533], ["O", 0.4399, 0.0021, 0.4505], ["Hf", 0.9215, 0.7583, 0.4702], ["O", 0.3433, 0.9664, 0.2267], ["O", 0.9646, 0.5935, 0.6907], ["O", 0.9803, 0.9308, 0.7342], ["O", 0.8222, 0.4117, 0.826], ["Hf", 0.1295, 0.5923, 0.725], ["O", 0.6639, 0.7758, 0.5625], ["O", 0.2456, 0.7776, 0.6956], ["O", 0.9942, 0.8205, 0.3976], ["Ti", 0.6275, 0.7925, 0.3949], ["O", 0.9533, 0.8307, 0.3047], ["O", 0.5144, 0.7989, 0.6503], ["O", 0.0628, 0.2034, 0.7349], ["Hf", 0.2225, 0.1607, 0.7212], ["Hf", 0.7995, 0.1276, 0.364], ["H", 0.5258, 0.8394, 0.2758], ["H", 0.8489, 0.2609, 0.267], ["H", 0.9602, 0.8467, 0.2669], ["H", 0.3871, 0.9126, 0.2324], ["H", 0.1241, 0.5854, 0.9091], ["H", 0.2113, 0.8263, 0.8643], ["H", 0.6731, 0.0758, 0.9115], ["H", 0.9529, 0.774, 0.912]]}, "definitions": "The barrier for holes is the channel's valence edge less the insulator's, and that for electrons is the insulator's conduction edge less the channel's. By our own rule, the glass's valence edge passes over one filled level for every 20 anions, which in oxides usually puts it 0.2 to 0.7 eV under the highest, and with nitrogen can put it further. Its conduction edge passes over up to as many empty levels that are spread over fewer than ten atoms.", "run_times": ["r²SCAN and HSE06 on the channel in our DFT code, 2 runs (3 to 12 atoms): 24 to 45 s each on 16 vCPUs (AMD EPYC, Intel Xeon).", "melt, quench and vibrations of the glass with PET-MAD, 6 runs (99 atoms): 1,401 to 1,451 s each on 4 vCPUs (AMD EPYC).", "r²SCAN relaxation of the glass in our DFT code, 6 runs (99 atoms): 182 to 562 s each on 16 vCPUs (AMD EPYC).", "levels of the glass in our DFT code, once with HSE06 and twice with dielectric-dependent PBE0, 6 runs (99 atoms): 435 to 839 s each on 16 vCPUs (AMD EPYC, Intel Xeon).", "melt and quench of the film with PET-MAD, 16 runs (132 atoms): 1,565 to 3,953 s each on 4 vCPUs (AMD EPYC).", "relaxation of the sheet on the film with PET-MAD and D3, 16 runs (168 atoms): 408 to 950 s each on 4 vCPUs (AMD EPYC).", "r²SCAN+rVV10 relaxation of the stack in our DFT code, 16 runs (168 atoms): 95 to 374 s each on 16 vCPUs (AMD EPYC, Intel Xeon)."]}